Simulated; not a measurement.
{"formula": "YZrZn10", "space_group": "Pmmm", "property": "relaxed structure and formation energy", "method": {"name": "r²SCAN", "program": "dft", "known_error": "On alloys and other crystals with few anions or none in our tests, it missed measured formation enthalpies by 0.05 eV per atom and volumes by 1.5% on average. Its competing phases and elements may have used any of our builds. Put on one zero, their energies agreed within 0.13 meV per atom in nine of ten, but about one magnetic run in fifty ended in another state."}, "notes": ["A learned potential took the relaxation's first steps, and DFT finished it. No distortion of lower symmetry was looked for, except any that an order of spins or orbitals brings, so the crystal may be unstable against one.", "The hull is built from a list of measured and predicted phases of these elements, in the same method. Most of those were relaxed by a learned potential and then loosely by DFT, which in a few left the potential's cell as it was.", "In our tests the cohesive energies of 22 transition metals missed by 0.4 eV per atom on average, and a compound carries its elements' errors in proportion.", "The states at the Fermi level are averaged over about 0.1 eV.", "A label such as Zn1 counts that element's sites, in the structure's order.", "The formation energy is relative to hcp Y (ferromagnetic in r²SCAN, unlike the real metal; the moments lower that metal by about 40 meV per Y atom), ω-Zr (lower in r²SCAN than its usual form) and hcp Zn.", "Our list of phases has no other structure of this formula, so none was compared."], "structure": {"cell": {"a": 4.099, "b": 5.198, "c": 8.982}, "sites": [["Y", "1a", 0, 0, 0], ["Zr", "1g", 0, 0.5, 0.5], ["Zn", "1d", 0.5, 0, 0.5], ["Zn", "1f", 0.5, 0.5, 0], ["Zn", "2q", 0, 0, 0.3414], ["Zn", "2r", 0, 0.5, 0.175], ["Zn", "4v", 0.5, 0.2528, 0.2554]], "relaxed_in": "r²SCAN", "before_relaxation": {"source": "a calculated one from the Alexandria database", "space_group": "Pmmm", "cell": {"a": 4.17, "b": 5.259, "c": 9.046}, "sites": [["Y", "1a", 0, 0, 0], ["Zr", "1g", 0, 0.5, 0.5], ["Zn", "1d", 0.5, 0, 0.5], ["Zn", "1f", 0.5, 0.5, 0], ["Zn", "2q", 0, 0, 0.3408], ["Zn", "2r", 0, 0.5, 0.1749], ["Zn", "4v", 0.5, 0.2525, 0.2549]]}}, "values": {"formation_energy_eV_per_atom": -0.27, "energy_above_hull_meV_per_atom": 41, "cohesive_energy_eV_per_atom": 2.31, "band_gap_eV": 0.0, "states_at_fermi_level_per_eV_per_atom": 0.3, "unenhanced_sommerfeld_coefficient_mJ_per_K2_per_mol_of_atoms": 0.71, "density_g_per_cm3": 7.24, "volume_Å3_per_atom": 15.95, "magnetic_order": "none", "dimensions_of_bonding": 3, "is_polar": false, "nearest_neighbours_Å": {"Zn–Zn": 2.5, "Zr–Zn": 2.92, "Y–Zn": 3.04}, "neighbours": {"Y": "18 Zn at 3.04 to 3.35 Å", "Zr": "18 Zn at 2.92 to 3.31 Å", "Zn1": "8 Zn (4 at 2.50 and 4 at 2.56 Å) and 4 Zr at 3.31 Å [icosahedron]", "Zn2": "8 Zn (4 at 2.58 and 4 at 2.63 Å) and 4 Y at 3.31 Å [icosahedron]", "Zn3": "9 Zn at 2.50 to 3.00 Å, 2 Zr at 2.96 Å and 1 Y at 3.07 Å", "Zn4": "9 Zn (6 at 2.52 to 2.58 and 3 at 3.00 to 3.14 Å), 1 Zr at 2.92 Å and 2 Y at 3.04 Å", "Zn5": "8 Zn at 2.52 to 2.63 Å, 2 Zr at 3.27 Å and 2 Y at 3.35 Å [icosahedron]"}, "lowest_mixture_of_other_formulas": [{"formula": "Y2Zn17", "space_group": "R-3m", "share_of_atoms": 0.452, "formation_energy_eV_per_atom": -0.283, "structure_is_from": "the Materials Project"}, {"formula": "Y3Zn22", "space_group": "I4_1/amd", "share_of_atoms": 0.298, "formation_energy_eV_per_atom": -0.3, "structure_is_by_analogy": true}, {"formula": "ZrZn2", "space_group": "Fd-3m", "share_of_atoms": 0.25, "formation_energy_eV_per_atom": -0.374, "structure_is_from": "the Materials Project"}], "energy_above_that_mixture_meV_per_atom": 41}, "notes_on_the_results": {"notes": ["No lower state came from starting with parallel or opposed spins."]}, "run_times": {"relaxation_and_ground_state": ["The learned potential PET-MAD, first guess at the structure, which DFT may not use (12 atoms): 11 s on 4 vCPUs (AMD EPYC).", "r²SCAN single point, 10 runs (12 atoms): from 11 s (192 k-points, light settings) to 25 s (448 k-points) on 4 vCPUs (AMD EPYC), summing to 2.8 min.", "r²SCAN single point, 5 runs (24 atoms, spin-polarised, light settings): from 14 s (96 k-points) to 21 s (80 k-points) on 16 vCPUs (AMD EPYC), summing to 86 s.", "r²SCAN relaxation, 2 runs (12 atoms): 13 s (210 k-points, 5 steps) and 15 s (448 k-points, 4 steps) on 16 vCPUs (AMD EPYC).", "r²SCAN single point with band energies (12 atoms, 252 k-points, bands at 225 k-points): 11 s on 16 vCPUs (AMD EPYC).", "Together these used 45 vCPU-minutes."]}}